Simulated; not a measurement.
{"formula": "Cs2PbCu2Br6", "space_group": "C2/m", "property": "electric field gradients and quadrupole couplings", "method": {"name": "r²SCAN+rVV10", "program": "dft", "known_error": "In our tests on 74 crystals, 83 quadrupole couplings of various elements lay typically 10% from the measured ones, and within 25% four times in five, though small ones can be far off."}, "notes": ["The gradients are for atoms at rest. Vzz is the tensor's principal value of largest size. A coupling is the size of eQVzz/h, for the isotope's tabulated quadrupole moment Q (Stone, IAEA, INDC(NDS)-0833, 2021). A site's number counts its element's sites in the structure's order.", "Spin–orbit coupling is left out, which can move the gradients at and beside Pb. In our tests it moved some heavy elements' by next to nothing, and Bi's in Bi₂Se₃ by over half.", "We haven't compared a gradient at Pb with measurement, so the known error doesn't cover it.", "The remaining notes are on the crystal's structure and ground state.", "r²SCAN binds monovalent Cu in halides too weakly against divalent Cu and the metal, by 0.3 to 0.5 eV for each Cu atom in our tests against measurement. So it makes the real CuCl, CuBr and CuI unstable, and halides with less Cu too stable.", "r²SCAN+rVV10 puts Cu's and Ag's filled d levels too high, so such a compound's gap is typically 1 to 2 eV too narrow, and can close.", "With spin–orbit coupling a gap in r²SCAN+rVV10 is usually too narrow, so it needn't be nearer the real one than the gap without."], "caution": "The crystal's structure or ground state is in some doubt; see the notes after the results.", "values": {"sites": {"Cs": {"Vzz_1e21_V_per_m2": 1.19, "asymmetry": 0.42, "isotope": "133Cs", "quadrupole_coupling_size_MHz": 0.098, "highest_NQR_line_MHz": 0.021}, "Pb": {"Vzz_1e21_V_per_m2": -5.38, "asymmetry": 0.66}, "Cu": {"Vzz_1e21_V_per_m2": 9.9, "asymmetry": 0.0, "Vzz_axis": "towards a neighbouring Cu", "isotope": "63Cu", "quadrupole_coupling_size_MHz": 52.7, "highest_NQR_line_MHz": 26.3}, "Br1": {"Vzz_1e21_V_per_m2": 23.7, "asymmetry": 0.05, "isotope": "79Br", "quadrupole_coupling_size_MHz": 177, "highest_NQR_line_MHz": 88.5}, "Br2": {"Vzz_1e21_V_per_m2": 19.0, "asymmetry": 0.46, "isotope": "79Br", "quadrupole_coupling_size_MHz": 142, "highest_NQR_line_MHz": 73.4}}}, "structure": {"cell": {"a": 13.747, "b": 7.92, "c": 8.103, "beta": 121.36}, "sites": [["Cs", "4i", 0.2374, 0, 0.7279], ["Pb", "2a", 0, 0, 0], ["Cu", "4i", 0.4509, 0, 0.314], ["Br", "4i", 0.2535, 0, 0.1961], ["Br", "8j", 0.0405, 0.2501, 0.3055]], "relaxed_in": "r²SCAN+rVV10", "starting_structure": "a calculated one from the Alexandria database"}, "ground_state": {"method": "r²SCAN+rVV10", "program": "dft", "energy_above_hull_meV_per_atom": 40, "magnetic_order": "none"}, "notes_on_the_results": {"notes": ["By Löwdin's projections, Cu's d orbitals hold 9.86 electrons, and dxy + dx²−y² − (dxz + dyz)/2 − dz² is +0.02, with z along the axis of Vzz. These counts move charge from anions to cations, so they compare only between sites with like neighbours, and to about 0.03 electron. A positive imbalance makes Vzz more positive, but uneven p orbitals, which aren't counted, often outweigh it.", "The remaining notes are on the crystal's structure and ground state.", "The crystal's relaxation moved far from the starting structure."]}, "run_times": {"this_property": ["r²SCAN+rVV10 single point with electric field gradients (11 atoms, 120 k-points): 11 s on 16 vCPUs (Intel Xeon).", "r²SCAN+rVV10 single point (11 atoms, 120 k-points): 22 s on 16 vCPUs (Intel Xeon).", "Together these used 8.8 vCPU-minutes."]}}